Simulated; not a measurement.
{"formula": "CuSeO4", "space_group": "C222_1", "property": "refractive index and optical absorption", "method": {"name": "r²SCAN by independent particles, moved to HSE06's gap, without excitons, local fields, phonons or spin–orbit coupling", "program": "dft", "known_error": "We have no test on magnets, and in our tests on 54 other crystals with direct gaps over 1.2 eV, it missed the refractive index measured below the gap by 3% on average."}, "notes": ["The onsets share the error of HSE06's gap. In our tests on nine magnetic oxides of copper, HSE06's gap was always wider than the measured one, by 1.4 eV on average.", "Coordinates of k are in the reciprocal axes of the conventional cell.", "The remaining notes are on the crystal's structure and ground state.", "r²SCAN binds monovalent Cu in oxides too weakly against divalent Cu and the metal, by about 0.1 eV for each Cu atom in our test against measurement. So it makes Cu₂O unstable against CuO and Cu, though the real one is stable.", "r²SCAN can choose the wrong magnetic order, or give one to a crystal that really has none."], "caution": "Some of these results are doubtful; see the notes after them.", "values": {"refractive_index_at_long_wavelengths": 1.77, "electronic_permittivity": 3.14, "refractive_index_at_589_nm": 1.81, "refractive_index_at_589_nm_by_polarisation": {"along a": 1.76, "along b": 1.85, "along c": 1.81}, "birefringence_at_long_wavelengths": 0.083, "birefringence_at_589_nm": 0.095, "abbe_number": 28, "onset_of_direct_absorption_at_1_per_μm_eV": 3.92, "onset_above_band_gap_eV": 0.14, "onset_of_direct_absorption_at_10_per_μm_eV": 4.15, "direct_absorption_at_589_nm_per_μm": 0, "efficiency_of_an_ideal_solar_cell_0.5_μm_thick_by_direct_absorption_percent": 0.1}, "structure": {"cell": {"a": 5.318, "b": 8.186, "c": 7.712}, "sites": [["Cu", "4b", 0, 0.2066, 0.25], ["Se", "4a", 0.394, 0, 0], ["O", "8c", 0.074, 0.3415, 0.0493], ["O", "8c", 0.2204, 0.0344, 0.1727]], "relaxed_in": "r²SCAN", "starting_structure": "a calculated one from the Alexandria database"}, "ground_state": {"method": "r²SCAN", "program": "dft", "energy_above_hull_meV_per_atom": 54, "magnetic_order": "ferromagnetic", "kind_of_order_is_decided_in_this_method": false}, "notes_on_the_results": {"notes": ["Every transition is moved up by 2.55 eV, which makes the least direct gap 3.88 eV, as in HSE06. The band gap in HSE06 is 3.78 eV, and without a phonon or the flip of a spin nothing is absorbed between the two.", "The transition across r²SCAN's least direct gap, at the zone-boundary point k = (0, 1, 0), is weak: its Kane energy 2|p|²/m is 0.02 eV, as a mean over polarisations (0.00 along a, 0.00 along b and 0.07 along c). No transition at that point up to 3.0 eV higher has a mean Kane energy of 1 eV.", "Some polarisation reaches 1 per μm at 3.89 eV, and at 4.01 eV all of them do, a spread of 0.12 eV. By axis, it is first reached at 4.01 eV along a, 3.99 eV along b and 3.89 eV along c.", "Up to 11 eV, the mean ε₂, smoothed by 0.1 eV, has peaks of 1.5 at 4.3 eV, 1.9 at 5.7 eV, 1.8 at 7.8 eV and 1.6 at 9.1 eV.", "The shift exceeds the gap that it corrects, so the strength of the absorption near the edge is uncertain. Where that absorption is strong, the index is uncertain too, even at long wavelengths. In a magnet one shift for all transitions is crude, and those within an ion's own shell, which colour many such crystals, are missing.", "The remaining notes are on the crystal's structure and ground state.", "The crystal lies 54 meV per atom above another structure of this formula, one from the Materials Project in space group Pnma.", "The magnetic order is undecided, since the lowest states are too close to rank with confidence.", "The gap depends on the order: in r²SCAN and on the same k-points, another state, with opposed spins and no net moment, has a gap that is 0.10 eV wider.", "Without a U, the gap in r²SCAN of a compound with moments on an open d shell can be several times too narrow."]}, "run_times": {"this_property": ["HSE06 single point with band energies (12 atoms, 63 k-points, bands at 7 k-points, spin-polarised): 45 s on 16 vCPUs (AMD EPYC).", "r²SCAN single point with independent-particle optics (12 atoms, 256 k-points, 97 bands, k·p interpolation between the k-points, spin-polarised): 39 s on 16 vCPUs (AMD EPYC).", "r²SCAN single point with independent-particle optics (12 atoms, 256 k-points, 1 k-point for the optics, 16 empty bands, spin-polarised): 30 s on 16 vCPUs (AMD EPYC).", "Together these used 30 vCPU-minutes."]}}